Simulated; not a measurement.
{"formula": "Cu5GaSi", "space_group": "Cmcm", "property": "Bader charges", "method": {"name": "r²SCAN, with Bader's analysis of the density", "program": "our DFT code", "known_error": "In our tests on over 100 crystals, our DFT code's and VASP's mean charges of an element differed by 0.01 e in the median, and by about 0.3 e at most, in perchlorates, where our DFT code's match a calculation with all the electrons."}, "notes": ["A Bader charge is not an oxidation state: in a salt it's usually smaller, and in an alloy it also counts how the atoms share the space.", "Our own script averages the atoms' charges, and gives any maximum of the density on a bond between two like atoms of a non-metal or metalloid to those atoms.", "Electrons between the atoms, as in an electride, count as an atom's unless the density has a maximum there."], "values": {"mean_charges_e": {"Cu": -0.06, "Ga": 0.24, "Si": 0.07}, "mean_basin_volumes_Å3": {"Cu": 12.1, "Ga": 13.5, "Si": 13.4}}, "structure": {"cell": {"a": 6.681, "b": 5.331, "c": 9.832}, "sites": [["Cu", "4c", 0, 0.0691, 0.25], ["Cu", "16h", 0.2072, 0.3493, 0.1098], ["Ga", "4c", 0, 0.6293, 0.25], ["Si", "4a", 0, 0, 0]], "relaxed_in": "r²SCAN", "starting_structure": "a calculated one from the Alexandria database"}, "ground_state": {"method": "r²SCAN", "program": "our DFT code", "energy_above_hull_meV_per_atom": 74, "magnetic_order": "none"}, "run_times": {"this_property": ["Our DFT code, r²SCAN single point with Bader charges (14 atoms, 576 k-points): 27 s on 16 vCPUs (Intel Xeon)."]}}